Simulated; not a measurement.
{"formula": "RbK2AgF4", "space_group": "Cmcm", "property": "electric field gradients and quadrupole couplings", "method": {"name": "r²SCAN", "program": "dft", "known_error": "In our tests on 74 crystals, 83 quadrupole couplings of various elements lay typically 10% from the measured ones, and within 25% four times in five, though small ones can be far off."}, "notes": ["The gradients are for atoms at rest. Vzz is the tensor's principal value of largest size. A coupling is the size of eQVzz/h, for the isotope's tabulated quadrupole moment Q (Stone, IAEA, INDC(NDS)-0833, 2021). A site's number counts its element's sites in the structure's order.", "The remaining notes are on the crystal's structure and ground state.", "r²SCAN puts Cu's and Ag's filled d levels too high, so such a compound's gap is typically 1 to 2 eV too narrow, and can close."], "caution": "Some of these results are doubtful; see the notes after them.", "structure": {"cell": {"a": 3.806, "b": 12.881, "c": 12.827}, "sites": [["Rb", "4c", 0, 0.1279, 0.25], ["K", "8f", 0, 0.3722, 0.0426], ["Ag", "4c", 0, 0.865, 0.25], ["F", "4a", 0, 0, 0], ["F", "4c", 0, 0.4649, 0.25], ["F", "8f", 0, 0.2585, 0.6222]], "relaxed_in": "r²SCAN", "starting_structure": "a calculated one from the Alexandria database"}, "values": {"sites": {"Rb": {"Vzz_1e21_V_per_m2": -2.38, "asymmetry": 0.61, "isotope": "87Rb", "quadrupole_coupling_size_MHz": 7.69, "highest_NQR_line_MHz": 4.08}, "K": {"Vzz_1e21_V_per_m2": 1.67, "asymmetry": 0.11, "Vzz_axis": "at 39° to its shortest bond (to F)", "isotope": "39K", "quadrupole_coupling_size_MHz": 2.43, "highest_NQR_line_MHz": 1.22}, "Ag": {"Vzz_1e21_V_per_m2": -3.88, "asymmetry": 0.53}, "F1": {"Vzz_1e21_V_per_m2": 1.38, "asymmetry": 0.36}, "F2": {"Vzz_1e21_V_per_m2": -4.39, "asymmetry": 0.96}, "F3": {"Vzz_1e21_V_per_m2": 4.31, "asymmetry": 0.07}}}, "ground_state": {"method": "r²SCAN", "program": "dft", "energy_above_hull_meV_per_atom": 58, "magnetic_order": "none"}, "notes_on_the_results": {"notes": ["Among the atoms of K, Vzz lies along 2 different directions.", "Where the asymmetry is near 1, Vzz's sign and axis say little."]}, "run_times": {"this_property": ["r²SCAN single point with electric field gradients (16 atoms, 180 k-points): 27 s on 4 vCPUs (Intel Xeon)."]}}